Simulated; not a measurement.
{"formula": "BiTiSbO6", "space_group": "P-31c", "property": "Bader charges", "method": {"name": "r²SCAN, with Bader's analysis of the density", "program": "our DFT code", "known_error": "In our tests on over 100 crystals, our DFT code's and VASP's mean charges of an element differed by 0.01 e in the median, and by about 0.3 e at most, in perchlorates, where our DFT code's match a calculation with all the electrons."}, "notes": ["A Bader charge is not an oxidation state: in a salt it's usually smaller, and in an alloy it also counts how the atoms share the space.", "Our own script averages the atoms' charges, and gives any maximum of the density on a bond between two like atoms of a non-metal or metalloid to those atoms.", "The values leave out spin–orbit coupling.", "The remaining notes are on the crystal's structure and ground state.", "With spin–orbit coupling a gap in r²SCAN is usually too narrow, so it needn't be nearer the real one than the gap without."], "values": {"mean_charges_e": {"Bi": 2.12, "Ti": 2.35, "Sb": 3.07, "O": -1.26}, "mean_basin_volumes_Å3": {"Bi": 17.9, "Ti": 6.8, "Sb": 8.9, "O": 14.0}}, "structure": {"cell": {"a": 5.231, "c": 9.919}, "sites": [["Bi", "2b", 0, 0, 0], ["Ti", "2c", "1/3", "2/3", 0.25], ["Sb", "2d", "2/3", "1/3", 0.25], ["O", "12i", 0.0023, 0.3715, 0.1413]], "relaxed_in": "r²SCAN", "starting_structure": "a calculated one from the Alexandria database"}, "ground_state": {"method": "r²SCAN", "program": "our DFT code", "energy_above_hull_meV_per_atom": 27, "magnetic_order": "none"}, "notes_on_the_results": {"notes": ["The remaining notes are on the crystal's structure and ground state.", "Without spin–orbit coupling, a wide gap in r²SCAN of an oxide of Bi is typically within about 10% of the measured edge of absorption."]}, "run_times": {"this_property": ["Our DFT code, r²SCAN single point with Bader charges (18 atoms, 196 k-points): 19 s on 4 vCPUs (AMD EPYC)."]}}